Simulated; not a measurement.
{"formula": "Ag3CuS2", "space_group": "I4_1/a", "property": "spin–orbit splittings at the band edges", "method": {"name": "r²SCAN with spin–orbit coupling", "program": "dft", "known_error": "In our tests on 11 semiconductors with no atom heavier than tellurium, r²SCAN's split-off energies were typically 5% under the measured ones (in Carrier and Wei, arXiv:cond-mat/0403409), while its gaps are usually too narrow, and its spin splittings have had only one test against measurement (Sakano et al., arXiv:1205.3005)."}, "notes": ["The bands, and so the gap, were made self-consistent with spin–orbit coupling, with no atom moved.", "The crystal has an inversion, which with time reversal keeps every level twofold, so no band's spins are split.", "The remaining notes are on the crystal's structure and ground state.", "A crystal with this formula and space group has been made, but this one began from another, predicted structure, and needn't have the same arrangement of atoms.", "r²SCAN puts Cu's and Ag's filled d levels too high, so such a compound's gap is typically 0.6 to 1.1 eV too narrow, and can close."], "values": {"r²SCAN_gap_without_the_coupling_eV": 1.35, "r²SCAN_gap_with_the_coupling_eV": 1.34, "valence_top_at": "Γ", "conduction_bottom_at": "Γ", "valence_spin_splitting_meV": 0, "valence_spin_splitting_coefficient_α_eV_Å": 0, "conduction_spin_splitting_meV": 0, "conduction_spin_splitting_coefficient_α_eV_Å": 0}, "measured": ["Measured on Ag3CuS2 (room-temperature tetragonal, I41/amd): band gap 1.05 eV (powder, 300 K, diffuse reflectance).", "Measured on Ag3CuS2 (I41/amd): optical gap 1.05 eV (at room temperature, by diffuse reflectance, on a powder)."], "structure": {"origin_choice": 2, "cell": {"a": 9.191, "c": 10.926}, "sites": [["Ag", "8c", 0, 0, 0], ["Ag", "16f", 0.1423, 0.0042, 0.5754], ["Cu", "8e", 0, 0.25, 0.4725], ["S", "16f", 0.0145, 0.4845, 0.7775]], "relaxed_in": "r²SCAN", "starting_structure": "a calculated one from the Alexandria database"}, "ground_state": {"method": "r²SCAN", "program": "dft", "energy_above_hull_meV_per_atom": 13, "magnetic_order": "none"}, "notes_on_the_results": {"notes": ["Without the coupling, the conduction edge at Γ has three levels within 76 meV. With it, the second pair of levels there lies 75 meV higher than the first, and the third 77 meV higher. The closest fit to one threefold level has a split-off energy of 3.4 meV. That doesn't count as a value, since unrelated levels can fit so small an energy by chance.", "Without the coupling, the valence edge isn't a threefold level that lies clear of the other bands, so it gets no split-off energy."]}, "run_times": {"this_property": ["r²SCAN+SOC single point with band energies (24 atoms, 3×3×3 k-mesh, with a search for the band edges over many further k-points): 18 s on 16 vCPUs (AMD EPYC)."]}}